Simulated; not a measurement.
{"formula": "BaAlRuO6", "space_group": "P312", "property": "magnetic ordering temperature, exchange couplings and magnons", "method": {"name": "r²SCAN fit to collinear orders' energies, with a classical Monte Carlo", "program": "The DFT code and UppASD 6.0.2", "known_error": "On insulators in our tests, it came within a quarter of the measured ordering temperature for 8 of 17, and was mostly too high."}, "notes": ["These values belong to the calculated collinear order, which may well not be the real one, and another order would have others.", "The couplings are from the energies of collinear orders, with the relaxed crystal held. 16 runs were made, in cells of up to 36 atoms. The k-meshes have 36 to 108 points.", "The model leaves out anisotropy, which can hold a collinear order against a small gain.", "The Curie–Weiss temperature is much rougher than an ordering temperature, and can have the wrong sign where couplings compete.", "A coupling's neighbours are the number of such pairs that an atom of its first site has, on average.", "With the same couplings, quantum spins S would have mean-field and Curie–Weiss temperatures (S + 1)/S times as large as these classical ones.", "The remaining notes are on the crystal's structure and ground state.", "r²SCAN can choose the wrong magnetic order, or give one to a crystal that really has none."], "caution": "Some of these results are doubtful; see the notes after them.", "structure": {"cell": {"a": 5.073, "c": 5.644}, "sites": [["Ba", "1a", 0, 0, 0], ["Al", "1d", "1/3", "2/3", 0.5], ["Ru", "1f", "2/3", "1/3", 0.5], ["O", "6l", 0.411, 0.0017, 0.6932]], "relaxed_in": "r²SCAN", "starting_structure": "a calculated one from the Alexandria database"}, "values": {"neel_temperature_K": null, "mean_field_temperature_K": null, "curie_weiss_temperature_K": -31, "model_keeps_the_order": false, "magnon_bandwidth_meV": null, "mean_spins_with_what_they_induce_μB": {"Ru": 1.0}, "chief_couplings": [{"pair": "Ru–Ru", "distance_Å": 5.07, "neighbours": 6, "spins": "67% opposed", "J_meV": -0.68}, {"pair": "Ru–Ru", "distance_Å": 5.64, "neighbours": 2, "spins": "opposed", "J_meV": -1.72}, {"pair": "Ru–Ru", "distance_Å": 7.59, "neighbours": 6, "spins": "33% opposed", "J_meV": -0.07}]}, "ground_state": {"method": "r²SCAN", "program": "dft", "energy_above_hull_meV_per_atom": 95, "magnetic_order": "antiferromagnetic"}, "notes_on_the_results": {"notes": ["They are fitted to E = −Σ J e·e over pairs of unit vectors, so a positive J favours parallel spins. There are 5 couplings, out to 8.8 Å, which take in those of longer bonds. Of the couplings, 2 are too small to tell from none, and taken as none. The fit misses the energies by 0.08 meV per spin, where those energies span 6.3 meV per spin. So large a misfit could hide weak couplings that matter, so the results are rough.", "All of one atom's couplings add up to: Ru +4.66 meV. In such a sum each counts as positive where it favours this order. In the model, parallel spins lie 6.3 meV per spin above this order, with the structure held.", "Cooled in UppASD, the model ends in a spiral or canted state, 0.31 meV per spin below this order. That gain is 11.9% of the cooled state's energy. In that state the Ru–Ru pairs at 5.07 Å that are parallel in this order have a mean cosine of −0.50, and the Ru–Ru pairs at 5.07 Å that are opposed in this order have a mean cosine of −0.50.", "In a classical Monte Carlo (UppASD) the cooled state orders at 11 K, against 20 K in mean field. Since that state isn't the collinear order that was calculated, neither of its temperatures is given as a value.", "The remaining notes are on the crystal's structure and ground state.", "Without a U, the gap in r²SCAN of a compound with moments on an open d shell can be several times too narrow.", "The ground state leaves out spin–orbit coupling, which is strong on Ru, and can change or remove the moments, and with them the order and any gap."]}, "run_times": {"this_property": ["r²SCAN single point, 14 runs (spin-polarised): from 10 s (18 atoms, 80 k-points) to 26 s (36 atoms, 36 k-points) on 16 vCPUs (AMD EPYC), summing to 4.6 min.", "r²SCAN single point, 2 runs (18 atoms, 108 k-points, spin-polarised): 20 to 23 s each on 4 vCPUs (AMD EPYC).", "UppASD, classical Heisenberg Monte Carlo temperature scan with the model's ground state (2 spins and 14 couplings per cell, supercells of some thousands of spins): 60 s on 16 vCPUs (AMD EPYC).", "Together these used 93 vCPU-minutes."]}}